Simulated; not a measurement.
{"formula": "GaCr2Te4", "space_group": "Fd-3m", "property": "electric field gradients and quadrupole couplings", "method": {"name": "r²SCAN+rVV10", "program": "dft", "known_error": "In our tests on 74 crystals, none a known magnet or with a U, 83 quadrupole couplings lay typically 10% from the measured ones, but small ones can be far off, and in four salts with nearly degenerate d orbitals Fe's Mössbauer splittings were mostly 1.6 to 3 times too large."}, "notes": ["The gradients are for atoms at rest. Vzz is the tensor's principal value of largest size. A coupling is the size of eQVzz/h, for the isotope's tabulated quadrupole moment Q (Stone, IAEA, INDC(NDS)-0833, 2021).", "Spin–orbit coupling is left out, which can move the gradients at and beside Te. In our tests it moved some heavy elements' by next to nothing, and Bi's in Bi₂Se₃ by over half.", "The gradients are those of the magnetic state, whose order, uneven filling of the orbitals or slight distortion can give a site a gradient or an asymmetry that the structure's symmetry forbids. Where it makes a site's atoms differ, the largest is given. An NQR line leaves out the hyperfine field of that order, which would split it.", "The remaining notes are on the crystal's structure and ground state.", "r²SCAN+rVV10 can give a metal moments that are too large, or that the real one lacks, and can choose the wrong order."], "caution": "Some of these results are doubtful; see the notes after them.", "structure": {"origin_choice": 2, "cell": {"a": 11.475}, "sites": [["Ga", "8a", 0.125, 0.125, 0.125], ["Cr", "16d", 0.5, 0.5, 0.5], ["Te", "32e", 0.2599, 0.2599, 0.2599]], "relaxed_in": "r²SCAN+rVV10", "starting_structure": "a calculated one from the Alexandria database"}, "values": {"sites": {"Ga": {"Vzz_1e21_V_per_m2": 0.0}, "Cr": {"Vzz_1e21_V_per_m2": -0.78, "asymmetry": 0.0, "Vzz_axis": "along ⟨111⟩", "isotope": "53Cr", "quadrupole_coupling_size_MHz": 2.82, "highest_NQR_line_MHz": 1.41}, "Te": {"Vzz_1e21_V_per_m2": 27.0, "asymmetry": 0.0}}}, "ground_state": {"method": "r²SCAN+rVV10", "program": "dft", "energy_above_hull_meV_per_atom": 31, "magnetic_order": "ferromagnetic"}, "notes_on_the_results": {"notes": ["Among the atoms of Cr, Vzz lies along 4 different directions.", "By Löwdin's projections, Cr's d orbitals hold 4.86 electrons, and dxy + dx²−y² − (dxz + dyz)/2 − dz² is −0.02, with z along the axis of Vzz. These counts move charge from anions to cations, so they compare only between sites with like neighbours, and to about 0.03 electron. A positive imbalance makes Vzz more positive, but uneven p orbitals, which aren't counted, often outweigh it.", "At Te, a coarser mesh of k-points may change the gradient by up to a quarter, or by 0.04 × 10²¹ V/m² where it is small."]}, "run_times": {"this_property": ["r²SCAN+rVV10 single point with electric field gradients, 2 runs (14 atoms, spin-polarised): 23 s (6×6×6 k-mesh) and 44 s (8×8×8 k-mesh) on 16 vCPUs (Intel Xeon).", "r²SCAN+rVV10 single point (14 atoms, 6×6×6 k-mesh, spin-polarised): 39 s on 16 vCPUs (Intel Xeon).", "Together these used 28 vCPU-minutes."]}}